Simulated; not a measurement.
{"formula": "BaFePoO6", "space_group": "C2", "property": "orbital make-up of the electronic states", "method": {"name": "r²SCAN+U (U = 2.5 eV on Fe), with Löwdin's projections of the states", "program": "our DFT code", "known_error": "In our tests on eleven compounds of Cr to Ni, VASP's U, which acts on other orbitals than our DFT code's, gave the d states 1 to 9 points more of the valence edge, in one made the lowest empty state another band's, and moved the d states' centre up by up to 0.4 eV and the anion's p down by up to 0.6 in the five where those were compared, while another choice of orbitals often changes a share by 10 to 60% of itself."}, "notes": ["Our DFT code projects the states on free atoms' orbitals, made orthogonal by Löwdin's method, and our own script averages over energy, so counts and shares are approximate.", "A shell's centre is the mean energy of the middle 80% of its filled states, over all its element's atoms, and its marks are the means around their 10% and 90% points. Its count includes its share of the bonds, so a formally empty shell has one too.", "What a shell has below the lowest energy that is counted, as in the 2s bands of N, O and F, is left out, so its count can be short.", "Energies are from the valence-band top, and states are counted down to −12 eV, or −17 for Ba 5p. A shell may have gaps between its marks, so its centre is a mean and needn't be a level. Weight in a distant band can pull a mark far out, and the centre too.", "The U lowers the filled states of the shell that it acts on and raises the empty ones, so these figures depend on its size.", "The shares of the highest filled and the lowest empty state are means over any states that are degenerate with them. Those within 0.3 eV can differ, since a flatter band nearby can outweigh that state.", "The rest of the states lies in shells that aren't named, such as most elements' outer s, or in no orbital, as between the atoms. Most metals' empty p shells aren't projected on, so their neighbours' counts and shares take in part of that weight.", "The empty d shell of Ba is projected on for the shares, and not for the counts.", "The d shell of Ba is wide enough to take in part of the neighbours' states, so its weight in the filled states can be too high.", "These states are calculated without spin–orbit coupling, which would split Ba 5p and Po 6p.", "The remaining notes are on the crystal's structure and ground state.", "Nearly all the compounds of Po from which the hull is built are copies of like elements' compounds, so a missing competing phase is likelier than usual.", "In our tests on oxides, the gap in r²SCAN with a U missed measured ones by 0.5 eV on average, and was about as often too wide as too narrow.", "r²SCAN+U can choose the wrong magnetic order, or give one to a crystal that really has none."], "caution": "The crystal's structure or ground state is in some doubt; see the notes after the results.", "values": {"filled_shells": {"Ba 5p": {"electrons_per_atom": 5.9, "centre_eV": -10.44, "lower_mark_eV": -10.9, "upper_mark_eV": -9.4}, "Fe 3d": {"electrons_per_atom": 5.6, "centre_eV": -5.65, "lower_mark_eV": -6.9, "upper_mark_eV": -2.1}, "Po 6p": {"electrons_per_atom": 1.3, "centre_eV": -4.83, "lower_mark_eV": -6.2, "upper_mark_eV": -3.1}, "O 2p": {"electrons_per_atom": 5.0, "centre_eV": -2.47, "lower_mark_eV": -5.4, "upper_mark_eV": -1.0}}, "shares_within_0.3_eV_of_the_valence_band_top_percent": {"O 2p": 79, "Fe 3d": 15, "Ba 5d": 2, "Po 6p": 1, "the rest": 3}, "shares_within_0.3_eV_of_the_conduction_band_bottom_percent": {"O 2p": 65, "Fe 3d": 27, "Ba 5d": 2, "Po 6p": 1, "the rest": 5}, "shares_of_the_highest_filled_state_percent": {"O 2p": 81, "Fe 3d": 15, "Ba 5d": 1, "the rest": 3}, "shares_of_the_lowest_empty_state_percent": {"O 2p": 61, "Fe 3d": 28, "Ba 5d": 2, "Po 6p": 2, "the rest": 6}, "other_spins_edge_below_the_valence_band_top_eV": 0.79, "other_spins_edge_above_the_conduction_band_bottom_eV": 0.21, "top_and_bottom_have_opposite_spins": false}, "structure": {"cell": {"a": 5.447, "b": 8.987, "c": 5.795, "beta": 92.07}, "sites": [["Ba", "2a", 0, 0, 0], ["Fe", "2b", 0, 0.6759, 0.5], ["Po", "2b", 0, 0.3359, 0.5], ["O", "4c", 0.1133, 0.5205, 0.6909], ["O", "4c", 0.1832, 0.8135, 0.6839], ["O", "4c", 0.1971, 0.2026, 0.7128]], "relaxed_in": "r²SCAN+U (U = 2.5 eV on Fe)", "starting_structure": "a guess, made by putting other elements into another crystal's structure, with its cell estimated from like compounds, by learned potentials and a fit to DFT's volumes"}, "ground_state": {"method": "r²SCAN+U", "program": "our DFT code", "energy_above_hull_meV_per_atom": 58, "magnetic_order": "ferromagnetic", "kind_of_order_is_decided_in_this_method": false}, "notes_on_the_results": {"notes": ["The highest energy at which Ba 5p holds most of the states is −9.89 eV, and the next band begins 2.75 eV above that.", "The remaining notes are on the crystal's structure and ground state.", "The crystal's relaxation began in space group P312 with 9 atoms in the primitive cell, and didn't keep that symmetry.", "The magnetic order is undecided, since the lowest states are too close to rank with confidence.", "The electrons with a U may settle in several states, and this is the lowest that a search found in this cell."]}, "run_times": {"this_property": ["Our DFT code, r²SCAN+U single point with density of states, 2 runs (9 atoms, 245 k-points, 1,440-point k-mesh for the density of states, spin-polarised): 2.2 min each on 16 vCPUs (Intel Xeon).", "Of these, the runs added for the analysis of the shells (methods run: r²SCAN+U) used 35 vCPU-minutes.", "Of these, the runs added for the analysis of the band edges (methods run: r²SCAN+U) used 35 vCPU-minutes.", "A calculation may also rest on runs that weren't added for it."]}}